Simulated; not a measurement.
{"formula": "SrGe2B2O8", "space_group": "Pnma", "property": "surface energy and band edges", "of": {"face": "(1 0 1)", "termination": "2 O, with Sr at 0.20 Å beneath it as cut"}, "method": {"name": "r²SCAN on a slab, with HSE06 for the band edges that are marked so", "program": "dft", "known_error": "In our tests on ten faces, ionisation energies were on average 0.4 eV off in HSE06 and 0.8 in r²SCAN, and up to 1.1 and 1.7 too low (MgO), and seven faces' affinities 0.3 and 0.4 eV off on average, and up to 0.9 and 1.2; the surface energy is untested."}, "notes": ["The band edges are the crystal's own, and leave out the face's states in the gap.", "The cut parts a slightly buckled plane of atoms, and a face that ends in the whole plane can have very different values.", "The cut breaks 16.0 Sr–O (2.52 to 3.03 Å) and 4.0 B–O (1.51 Å) bonds per nm², for the two new faces together.", "The slab is bare and stoichiometric. A learned potential (PET-OMat) chose its cut and starting positions, from which r²SCAN relaxed it, with its middle held. A reconstruction may have been missed.", "The remaining notes are on the crystal's structure and ground state.", "The gap in r²SCAN is typically 20 to 30% too narrow, by our tests."], "structure": {"cell": {"a": 8.271, "b": 8.116, "c": 9.175}, "sites": [["Sr", "4c", 0.1117, 0.25, 0.0702], ["Ge", "8d", 0.052, 0.0528, 0.6898], ["B", "8d", 0.2408, 0.0859, 0.4183], ["O", "4c", 0.3075, 0.25, 0.4357], ["O", "4c", 0.4697, 0.25, 0.8288], ["O", "8d", 0.108, 0.0862, 0.3145], ["O", "8d", 0.1246, 0.0267, 0.8674], ["O", "8d", 0.1951, 0.0038, 0.558]], "relaxed_in": "r²SCAN", "starting_structure": "a measured one from the Crystallography Open Database", "slab": {"atoms": 156, "thickness_A": 18.4, "surface_cell": {"a": 8.12, "b": 12.35, "gamma": 90.0}}}, "values": {"surface_energy_J_per_m2": 0.87, "ionisation_energy_eV": 7.09, "electron_affinity_eV": 2.4, "ionisation_energy_hse06_eV": 7.95, "electron_affinity_hse06_eV": 2.01, "gap_at_face_eV": 4.11, "filled_surface_states_above_valence_top_eV": 0.58, "tensile_surface_stress_averaged_over_directions_N_per_m": -0.2, "outer_atoms_move_out_from_slab_middle_A": {"O": 0.01}}, "ground_state": {"method": "r²SCAN", "program": "dft", "energy_above_hull_meV_per_atom": 6, "magnetic_order": "none"}, "run_times": {"this_property": ["The learned potential PET-OMat, first guess at the structure, which DFT may not use (52 atoms): 10 s on 4 vCPUs (Intel Xeon).", "The learned potential PET-OMat, screening and relaxations of candidate slabs, 4 runs: from 4.0 min (at most 128 atoms, 1 face) to 25 min (at most 200 atoms, 6 faces) on 16 vCPUs (AMD EPYC), summing to 45 min.", "r²SCAN relaxation in a fixed cell, 8 runs (4 k-points, cell with vacuum): from 36 s (156 atoms, 7 steps) to 2.2 min (104 atoms, 11 steps) on 16 vCPUs, summing to 10 min.", "r²SCAN single point, 14 runs: from 10 s (104 atoms, 2 k-points, cell with vacuum) to 70 s (104 atoms, 9 k-points, cell with vacuum) on 16 vCPUs, summing to 8.1 min.", "r²SCAN single point (52 atoms, 24 k-points): 27 s on 4 vCPUs (Intel Xeon).", "r²SCAN single point with band energies, 5 runs: from 26 s (52 atoms, 3×3×3 k-mesh, bands at 1 k-point) to 4.9 min (156 atoms, 9 k-points, bands at 16 k-points, cell with vacuum) on 16 vCPUs (Intel Xeon), summing to 16 min.", "r²SCAN single point with band energies (52 atoms, 8 k-points, bands at 1 k-point): 23 s on 4 vCPUs (Intel Xeon).", "HSE06 single point, 5 runs: from 35 s (52 atoms, 8 k-points) to 4.2 min (104 atoms, 4 k-points, cell with vacuum) on 16 vCPUs, summing to 12 min.", "Together these used 24 vCPU-hours.", "These runs were for 4 cuts of its faces together."]}}